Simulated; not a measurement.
{"material": "amorphous Ta₄₀Si₃₉Hf₂₁ oxide", "family": "amorphous high-κ oxides", "design": {"base": "Hf", "second": "Si", "second_percent": 39, "third": "Ta", "third_percent": 40, "fourth": null, "fourth_percent": 0, "nitrogen": 0}, "nominal_atomic_percent": {"Hf": 6.56, "O": 68.75, "Si": 12.19, "Ta": 12.5}, "method": "One cell of this glass, which learned potentials quenched from the melt and DFT then relaxed. One cell's values scatter about the glass's. Springs kept the hot anions from pairing. So fast a quench leaves more disorder than a real glass has, and the composition may really crystallise or unmix. VASP then calculated the cells in r²SCAN+rVV10 at one k-point, without spin. A cell counts as relaxed if no force is over 0.15 eV/Å. A learned potential proposes how the ions follow a strain or a field, and directions in which it slides are pinned. That can leave one cell's modulus a fifth too high. The moduli are Voigt's averages, an upper bound. Neighbours are counted within 1.32 times the cation's usual distance to its three nearest anions, and their means are over the cations. The mean bond length averages each kind of bond's median. The formation energy is from the elements' crystals and molecules, whose runs had their own cutoff and k-meshes, with no correction. The electrons' responses are plain r²SCAN's. The spectrum is of independent electrons on a finer mesh, with the empty bands raised by HSE06's shift. Tauc's line is fitted where α is 30,000 to 200,000 per cm, and no gap is given where it ends well below the cells' lowest transitions. The index is at 633 nm, from ε∞ in a finite field, with that spectrum's dispersion.", "check_against_measurements": {"summary": "Against measurements on dense films and bulk glasses of oxides and oxynitrides, this method's mean error, and its root-mean-square error in a change, were: density 1% low and 5% (45 cases); Young's modulus 18% low and 21% (29 cases); index 1% high and 3% (34 cases); dielectric constant κ 3% low and 37% (76 cases); Tauc gap 13% low and 23% (31 cases, and 1 with no value). Over amorphous materials of all sorts, they were 1% high and 2% for 50 bond lengths, and 1% high and 13% for 53 coordination numbers. No formation energy or thermal conductivity was compared.", "properties": {"density": {"bar": "met", "least_change_taken_as_resolved": "12%"}, "Young's modulus": {"bar": "missed, with an error in a change of 21% (23% among films), against a bar of 11% and 64% for predicting no change", "least_change_taken_as_resolved": "26%"}, "refractive index": {"bar": "missed, with an error in a change of 4.1% among films, against a bar of 3.5% and 19% for predicting no change", "least_change_taken_as_resolved": "7%"}, "dielectric constant κ": {"bar": "missed, with an error in a change of 37% (45% among films), against a bar of 15% and 90% for predicting no change", "least_change_taken_as_resolved": "57%"}, "Tauc gap": {"bar": "missed, with an error in a change of 23%, against a bar of 9% and 39% for predicting no change", "least_change_taken_as_resolved": "26%"}, "mean bond length": {"bar": "missed, with an error in a change of 2.7% among films, against a bar of 2% and 22% for predicting no change", "least_change_taken_as_resolved": "4%"}, "mean coordination number": {"bar": "missed, with an error in a change of 13% (15% among films), against a bar of 10% and 69% for predicting no change", "least_change_taken_as_resolved": "17%"}}}, "atoms_in_the_cell": {"Hf": 6, "O": 71, "Si": 12, "Ta": 14}, "density_g_per_cm3": 5.863, "youngs_modulus_gpa": 77.698, "mean_coordination": 5.0, "mean_bond_length_angstrom": 1.88, "formation_energy_ev_per_atom": -3.105, "bulk_modulus_gpa": 51.183, "shear_modulus_gpa": 31.154, "failures": [], "structure_from_the_learned_potential": {"cubic_cell_side_angstrom": 11.316, "positions_angstrom": {"Hf": [[3.671, 7.004, 7.072], [3.733, 7.07, 0.606], [1.054, 8.859, 0.477], [10.271, 6.801, 5.585], [8.59, 3.591, 3.562], [8.491, 6.167, 8.775]], "O": [[2.518, 1.897, 1.821], [7.92, 9.044, 11.187], [1.342, 0.515, 7.72], [5.338, 9.318, 9.604], [4.849, 0.801, 2.587], [3.584, 11.0, 8.598], [9.052, 11.048, 4.297], [1.69, 7.299, 1.447], [2.449, 8.572, 7.686], [4.812, 5.319, 7.642], [7.517, 11.092, 8.974], [1.106, 10.279, 5.743], [6.6, 7.613, 4.727], [8.526, 9.245, 2.434], [5.491, 5.535, 3.662], [2.821, 0.066, 3.871], [0.729, 8.091, 9.983], [7.681, 4.405, 8.616], [10.893, 2.641, 7.456], [7.123, 2.148, 9.857], [0.07, 5.334, 6.728], [7.194, 4.263, 2.169], [10.066, 1.753, 9.772], [3.875, 7.296, 2.634], [9.08, 8.424, 4.995], [4.79, 6.806, 9.991], [2.122, 8.828, 3.669], [10.434, 6.048, 9.174], [5.341, 9.358, 3.418], [3.541, 3.451, 8.601], [5.282, 2.762, 6.671], [9.648, 7.258, 0.854], [4.742, 3.348, 1.935], [3.576, 2.636, 4.091], [9.592, 11.288, 7.332], [8.303, 0.41, 0.082], [7.369, 7.879, 8.563], [2.999, 5.292, 11.116], [9.777, 2.292, 4.987], [10.371, 9.765, 0.598], [8.333, 4.158, 11.139], [5.603, 0.272, 10.84], [1.094, 3.27, 4.895], [9.61, 4.819, 4.98], [11.116, 10.841, 9.713], [10.902, 9.385, 3.402], [5.677, 4.181, 10.325], [7.582, 6.452, 10.616], [5.839, 0.699, 5.062], [3.048, 9.03, 11.153], [0.079, 0.73, 3.618], [2.949, 6.939, 5.298], [2.672, 0.406, 11.034], [2.467, 5.001, 3.503], [9.122, 1.889, 2.657], [5.362, 7.985, 6.949], [2.365, 6.094, 8.463], [8.469, 6.633, 6.747], [5.543, 8.207, 0.848], [7.485, 1.382, 6.854], [0.245, 1.241, 0.733], [11.148, 7.853, 7.097], [3.904, 10.352, 5.902], [9.66, 4.828, 2.241], [1.508, 10.556, 1.663], [0.293, 6.759, 4.125], [5.276, 5.798, 1.212], [7.071, 3.033, 4.736], [7.415, 9.982, 6.597], [3.151, 4.252, 6.039], [7.462, 6.847, 2.2]], "Si": [[3.926, 2.127, 2.581], [9.077, 8.778, 0.973], [2.606, 3.821, 4.571], [4.221, 3.836, 7.171], [7.943, 11.27, 7.422], [7.1, 0.622, 10.305], [6.432, 2.02, 5.79], [7.231, 3.726, 10.021], [5.599, 4.654, 2.29], [9.852, 1.087, 3.857], [1.776, 0.731, 1.016], [9.354, 9.513, 3.813]], "Ta": [[6.447, 8.066, 10.454], [7.155, 8.114, 6.468], [5.809, 7.386, 2.983], [4.065, 10.571, 10.3], [1.165, 10.446, 3.865], [0.623, 6.954, 8.523], [2.5, 10.337, 7.08], [10.925, 0.889, 8.251], [4.655, 10.919, 4.103], [2.09, 6.941, 3.595], [10.927, 3.699, 5.915], [4.11, 4.981, 9.694], [8.479, 5.637, 1.112], [10.187, 0.405, 11.093]]}}, "structure_relaxed_by_dft": {"cubic_cell_side_angstrom": 11.287, "positions_angstrom": {"Hf": [[3.63, 6.867, 6.979], [3.69, 7.038, 0.6], [1.005, 8.856, 0.47], [10.235, 6.798, 5.592], [8.629, 3.607, 3.562], [8.454, 6.14, 8.759]], "O": [[2.516, 1.943, 1.83], [7.851, 9.026, 11.158], [1.299, 0.412, 7.607], [5.273, 9.281, 9.566], [4.834, 0.8, 2.558], [3.537, 10.951, 8.556], [9.051, 11.036, 4.321], [1.646, 7.254, 1.385], [2.462, 8.452, 7.658], [4.871, 5.287, 7.682], [7.497, 11.032, 8.99], [1.151, 10.095, 5.662], [6.601, 7.63, 4.673], [8.462, 9.249, 2.447], [5.492, 5.53, 3.675], [2.826, 0.107, 3.886], [0.732, 8.061, 9.952], [7.656, 4.374, 8.593], [10.892, 2.622, 7.506], [7.063, 2.122, 9.832], [0.109, 5.352, 6.762], [7.216, 4.275, 2.189], [9.933, 1.705, 9.732], [3.844, 7.226, 2.614], [9.076, 8.415, 4.996], [4.757, 6.768, 9.986], [2.127, 8.828, 3.447], [10.395, 6.035, 9.177], [5.317, 9.329, 3.357], [3.526, 3.417, 8.536], [5.288, 2.723, 6.634], [9.633, 7.282, 0.858], [4.773, 3.344, 1.94], [3.605, 2.662, 4.102], [9.572, 11.178, 7.347], [8.245, 0.426, 0.148], [7.305, 7.835, 8.54], [2.965, 5.259, 11.122], [9.81, 2.307, 4.995], [10.294, 9.787, 0.595], [8.297, 4.127, 11.121], [5.568, 0.238, 10.838], [1.183, 3.27, 5.027], [9.623, 4.813, 5.01], [11.167, 10.873, 9.782], [10.864, 9.385, 3.337], [5.643, 4.168, 10.311], [7.576, 6.435, 10.599], [5.871, 0.693, 5.017], [3.0, 9.032, 11.14], [0.112, 0.748, 3.619], [2.846, 7.001, 5.224], [2.659, 0.484, 10.975], [2.418, 4.989, 3.47], [9.129, 1.889, 2.663], [5.301, 7.877, 6.88], [2.377, 6.011, 8.461], [8.431, 6.601, 6.729], [5.489, 8.193, 0.844], [7.494, 1.35, 6.852], [0.237, 1.38, 0.727], [11.106, 7.856, 7.101], [3.933, 10.298, 5.874], [9.682, 4.829, 2.243], [1.466, 10.604, 1.611], [0.237, 6.787, 4.091], [5.284, 5.798, 1.222], [7.112, 3.034, 4.744], [7.354, 9.932, 6.607], [3.287, 4.405, 5.989], [7.456, 6.847, 2.166]], "Si": [[3.932, 2.14, 2.585], [9.011, 8.788, 0.979], [2.645, 3.861, 4.578], [4.28, 3.829, 7.155], [7.921, 11.202, 7.436], [7.065, 0.604, 10.314], [6.463, 2.0, 5.772], [7.191, 3.698, 10.0], [5.615, 4.653, 2.303], [9.859, 1.095, 3.873], [1.755, 0.815, 0.984], [9.329, 9.503, 3.807]], "Ta": [[6.391, 8.03, 10.406], [7.105, 8.064, 6.439], [5.783, 7.38, 2.925], [4.014, 10.55, 10.271], [1.189, 10.419, 3.8], [0.626, 6.907, 8.49], [2.506, 10.222, 7.032], [10.898, 0.831, 8.255], [4.661, 10.89, 4.082], [2.025, 6.932, 3.513], [10.934, 3.687, 5.977], [4.054, 4.943, 9.673], [8.485, 5.628, 1.101], [10.137, 0.466, 11.134]]}}, "run_times": ["melt and quench on the learned potential PET-MAD-S 1.6 (with VASP's single points, to correct its pressure), 5 runs (96 to 99 atoms): 6,826 to 10,394 s each on 4 vCPUs (AMD EPYC).", "r²SCAN+rVV10 relaxation in VASP, 6 runs (96 to 103 atoms): 428 to 1,414 s each on 16 vCPUs (AMD EPYC, Intel Xeon).", "r²SCAN response to a field in VASP, 4 runs (96 to 99 atoms): 1,934 to 4,274 s each on 16 vCPUs (AMD EPYC, Intel Xeon).", "r²SCAN response to a field in VASP (again, by damped steps, as the Born charges had missed their sum rule), 3 runs (96 to 99 atoms): 1,970 to 4,574 s each on 16 vCPUs (AMD EPYC, Intel Xeon).", "r²SCAN+rVV10 force constants in VASP, 4 runs (96 to 99 atoms): 623 to 1,559 s each on 16 vCPUs (AMD EPYC, Intel Xeon).", "r²SCAN+rVV10 elastic constants in VASP, 6 runs (96 to 103 atoms): 869 to 1,999 s each on 16 vCPUs (AMD EPYC).", "HSE06 levels in VASP, 4 runs (96 to 99 atoms): 191 to 237 s each on 16 vCPUs (AMD EPYC).", "r²SCAN optical spectrum in VASP, 4 runs (96 to 99 atoms): 539 to 787 s each on 16 vCPUs (AMD EPYC, Intel Xeon).", "melt and quench on the learned potential PET-MAD-S 1.6 (103 atoms): 5,336 s on 4 vCPUs (AMD EPYC)."]}